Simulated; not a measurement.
{"formula": "Ag6Zn6Ga", "space_group": "P6/mmm", "property": "plasma frequency and Fermi velocity", "method": {"name": "r²SCAN", "program": "The DFT code and BoltzTraP2 26.3.1", "known_error": "In our tests on 28 metals, its plasma frequencies missed the measured ones by 13% in the median and were mostly too high, most of all in the magnets Fe and FeSn, at 1.7 and 2.6 times the measured."}, "notes": ["BoltzTraP2 interpolated the bands from 560 irreducible k-points. The sums over the Fermi surface are at 300 K, without spin–orbit coupling. The plasma frequency is Drude's, unscreened. All electrons are taken to have one mean free path λ, which isn't calculated. Correlations that make electrons heavier are left out."], "structure": {"cell": {"a": 5.09, "c": 9.41}, "sites": [["Ag", "2c", "1/3", "2/3", 0], ["Ag", "2d", "1/3", "2/3", 0.5], ["Ag", "2e", 0, 0, 0.3557], ["Zn", "6i", 0.5, 0, 0.2473], ["Ga", "1a", 0, 0, 0]], "relaxed_in": "r²SCAN", "starting_structure": "a calculated one from the Alexandria database"}, "values": {"plasma_frequency_eV": 5.6, "rms_fermi_velocity_1e5_m_per_s": 8.74, "resistivity_times_mean_free_path_1e-16_ohm_m2": 15.2, "lowest_plasma_frequency_eV": 5.46, "highest_plasma_frequency_eV": 5.88, "resistivity_times_mean_free_path_along_best_axis_1e-16_ohm_m2": 15.1, "resistivity_times_mean_free_path_along_worst_axis_1e-16_ohm_m2": 15.3}, "ground_state": {"method": "r²SCAN", "program": "dft", "energy_above_hull_meV_per_atom": 57, "magnetic_order": "none"}, "notes_on_the_results": {"notes": ["The plasma frequency is 5.46 eV in the ab plane and 5.88 along c, with a root mean square of 5.60. On their own k-mesh, these sums have 0.26 states per eV and atom at the Fermi level.", "The resistivity times λ is 15.1 × 10⁻¹⁶ Ω m² in the ab plane and 15.3 along c, with a harmonic mean of 15.2."]}, "run_times": {"this_property": ["r²SCAN single point with band energies (13 atoms, 320 k-points, bands at 36 k-points): 38 s on 4 vCPUs (Intel Xeon).", "r²SCAN single point with band energies, 6 runs (13 atoms, 320 k-points): from 8 s (bands at 84 k-points) to 34 s (bands at 320 k-points) on 16 vCPUs (Intel Xeon), summing to 2.3 min.", "BoltzTraP2, band interpolation and Boltzmann transport, 4 runs (13 atoms, 6 bands): from 10 s (84 irreducible k-points) to 12 s (560 irreducible k-points) on 4 vCPUs (AMD EPYC), summing to 45 s.", "Together these used 43 vCPU-minutes."]}}